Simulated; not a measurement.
{"formula": "Ti3Rh2Au3", "space_group": "P-62m", "property": "orbital make-up of the electronic states", "method": {"name": "r²SCAN, with Löwdin's projections of the states", "program": "our DFT code", "known_error": "In our tests on 61 crystals, our DFT code and VASP agreed within 0.05 eV on a centre and 1 point on a share nine times in ten, but another choice of orbitals often changes a share by 10 to 60% of itself, and typically moves a centre by 0.1 eV, or by 0.3 for an early metal's d and 0.7 for a metal's p."}, "notes": ["Our DFT code projects the states on free atoms' orbitals, made orthogonal by Löwdin's method, and our own script averages over energy, so counts and shares are approximate.", "A shell's centre is the mean energy of the middle 80% of its filled states, over all its element's atoms, and its marks are the means around their 10% and 90% points. Its count includes its share of the bonds, so a formally empty shell has one too.", "Energies are from the Fermi level, and states are counted down to −12 eV, or −17 for Ti 3d. A shell may have gaps between its marks, so its centre is a mean and needn't be a level. Weight in a distant band can pull a mark far out, and the centre too.", "Densities of states are of both spins, and are converged to about 5%, except beside narrow peaks and in dips. Those at the Fermi level are averaged over about 0.1 eV, so beside a steep edge they take in its tail.", "The rest of the states lies in shells that aren't named, such as most elements' outer s, or in no orbital, as between the atoms. Most metals' empty p shells aren't projected on, so their neighbours' counts and shares take in part of that weight.", "These states are calculated without spin–orbit coupling, which would split Au 5d."], "values": {"filled_shells": {"Ti 3d": {"electrons_per_atom": 2.8, "centre_eV": -2.34, "lower_mark_eV": -5.5, "upper_mark_eV": -0.3}, "Rh 4d": {"electrons_per_atom": 8.3, "centre_eV": -3.26, "lower_mark_eV": -5.3, "upper_mark_eV": -1.9}, "Au 5d": {"electrons_per_atom": 9.6, "centre_eV": -5.05, "lower_mark_eV": -6.3, "upper_mark_eV": -2.9}}, "states_at_the_fermi_level_per_eV_per_atom": 0.73, "mean_states_per_eV_per_atom_in_ranges_from_the_fermi_level": {"−1.5 to 0 eV": 0.52, "−0.3 to 0 eV": 0.59, "0 to 0.3 eV": 0.81, "0 to 1.5 eV": 1.04}, "shares_at_the_fermi_level_percent": {"Ti 3d": 68, "Au 5d": 9, "Rh 4d": 6, "the rest": 17}, "states_at_the_fermi_level_per_eV_per_atom_of_its_element": {"Ti 3d": 1.33, "Rh 4d": 0.17, "Au 5d": 0.17}}, "structure": {"cell": {"a": 7.077, "c": 2.969}, "sites": [["Ti", "3f", 0.4122, 0, 0], ["Rh", "2d", "1/3", "2/3", 0.5], ["Au", "3g", 0.7678, 0, 0.5]], "relaxed_in": "r²SCAN", "starting_structure": "a calculated one from the Alexandria database"}, "ground_state": {"method": "r²SCAN", "program": "our DFT code", "energy_above_hull_meV_per_atom": 30, "magnetic_order": "none"}, "notes_on_the_results": {"notes": ["Within 1.5 eV of the Fermi level the density of states, per eV and atom and averaged over about 0.1 eV, is highest (1.46) at +1.40 eV. Within 1.5 eV of the Fermi level it is lowest (0.35) at the lower end of that range."]}, "run_times": {"this_property": ["Our DFT code, r²SCAN single point with density of states (8 atoms, 432 k-points, 2,662-point k-mesh for the density of states): 74 s on 4 vCPUs (AMD EPYC)."]}}